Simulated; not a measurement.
{"formula": "Ca11Al14O32", "space_group": "C2", "property": "surface energy and band edges", "of": {"face": "(1 1 -1)", "terminations": ["half a plane of O, with half a plane of O at 0.91 Å and Ca2Al at 1.32 Å beneath it as cut", "half a plane of O, with O at 0.33 Å, CaAlO at 0.57 Å, half a plane of O at 0.84 Å and Al at 1.34 Å beneath it as cut"]}, "method": {"name": "r²SCAN on a slab", "program": "dft"}, "notes": ["The cut isn't flat, but goes round some atoms.", "The cut breaks 7.8 Ca–O (2.26 to 2.48 Å) and 3.9 Al–O (1.72 to 1.78 Å) bonds per nm², for the two new faces together.", "The slab's two sides differ, so its energy and stress are their means, and any pair of numbers is in the order of the terminations.", "The slab is bare and stoichiometric. A learned potential (PET-OMat) chose its cut and starting positions, from which r²SCAN relaxed it, with its middle held.", "The remaining notes are on the crystal's structure and ground state.", "The gap in r²SCAN is typically 20 to 30% too narrow, by our tests."], "caution": "Some of these results are doubtful; see the notes after them.", "values": {"mean_surface_energy_J_per_m2": null, "ionisation_energy_eV": null, "electron_affinity_eV": null}, "structure": {"cell": {"a": 16.972, "b": 11.986, "c": 11.945, "beta": 134.74}, "sites": [["Ca", "2a", 0, 0, 0], ["Ca", "2a", 0, 0.4742, 0], ["Ca", "2b", 0, 0.7275, 0.5], ["Ca", "4c", 0.1124, 0.8637, 0.8609], ["Ca", "4c", 0.1338, 0.3558, 0.3882], ["Ca", "4c", 0.2477, 0.1111, 0.6321], ["Ca", "4c", 0.2499, 0.6098, 0.8871], ["Al", "2a", 0, 0.7359, 0], ["Al", "2b", 0, 0.9886, 0.5], ["Al", "4c", 0.017, 0.5936, 0.2498], ["Al", "4c", 0.0176, 0.1269, 0.2868], ["Al", "4c", 0.1255, 0.3592, 0.8735], ["Al", "4c", 0.2263, 0.8772, 0.2124], ["Al", "4c", 0.2325, 0.8434, 0.7496], ["Al", "4c", 0.2492, 0.6098, 0.6251], ["O", "4c", 0.0325, 0.2602, 0.7382], ["O", "4c", 0.0434, 0.4652, 0.8492], ["O", "4c", 0.0556, 0.6449, 0.1548], ["O", "4c", 0.0622, 0.0582, 0.4525], ["O", "4c", 0.0644, 0.6787, 0.748], ["O", "4c", 0.0683, 0.0458, 0.8844], ["O", "4c", 0.0948, 0.8274, 0.034], ["O", "4c", 0.1008, 0.8968, 0.6555], ["O", "4c", 0.1475, 0.5534, 0.436], ["O", "4c", 0.1497, 0.1633, 0.3613], ["O", "4c", 0.1805, 0.4235, 0.2456], ["O", "4c", 0.1918, 0.0145, 0.2232], ["O", "4c", 0.1926, 0.7106, 0.6571], ["O", "4c", 0.2148, 0.4128, 0.8607], ["O", "4c", 0.2174, 0.3052, 0.0659], ["O", "4c", 0.2189, 0.2957, 0.6302]], "relaxed_in": "r²SCAN", "starting_structure": "a calculated one from the Materials Project", "slab": {"atoms": 171, "thickness_A": 25.4, "surface_cell": {"a": 10.39, "b": 10.39, "gamma": 109.1}}}, "ground_state": {"method": "r²SCAN", "program": "dft", "energy_above_hull_meV_per_atom": 14, "magnetic_order": "none"}, "notes_on_the_results": {"notes": ["More than 3.5 Å below the face, neighbouring atoms move 0.5 Å against each other as the slab relaxes, so it may no longer be a piece of this crystal. So its figures are unreliable, and none is given as a value."], "on_the_method": {"known_error": "None applies, since it gives no value."}}, "run_times": {"this_property": ["The learned potential PET-OMat, first guess at the structure, which DFT may not use (57 atoms): 12 s on 4 vCPUs (Intel Xeon).", "The learned potential PET-OMat, screening and relaxations of candidate slabs, 7 runs: from 2.3 min (at most 128 atoms, 1 face) to 16 min (at most 200 atoms, 6 faces) on 16 vCPUs, summing to 48 min.", "r²SCAN single point, 29 runs: from 11 s (57 atoms, 12 k-points) to 15 min (171 atoms, 36 k-points, cell with vacuum) on 16 vCPUs (AMD EPYC), summing to 2.2 h.", "r²SCAN single point (57 atoms, 12 k-points): 14 s on 16 vCPUs (AMD EPYC).", "r²SCAN single point (57 atoms, 16 k-points): 65 s on 4 vCPUs (Intel Xeon 6975P-C).", "r²SCAN relaxation in a fixed cell, 4 runs (cell with vacuum): from 68 s (114 atoms, 4 k-points, 7 steps) to 6.2 min (171 atoms, 9 k-points, 7 steps) on 16 vCPUs (AMD EPYC), summing to 12 min.", "r²SCAN single point with band energies, 3 runs: from 11 s (57 atoms, 2×2×2 k-mesh, bands at 1 k-point) to 6.5 min (171 atoms, 9 k-points, bands at 14 k-points, cell with vacuum) on 16 vCPUs (AMD EPYC), summing to 10 min.", "HSE06 single point (57 atoms, 2×2×2 k-mesh): 27 s on 32 vCPUs (Intel Xeon).", "HSE06 single point (114 atoms, 4 k-points, cell with vacuum): 3.4 min on 16 vCPUs (AMD EPYC).", "Together these used 55 vCPU-hours.", "These runs were for 7 cuts of its faces together."]}}